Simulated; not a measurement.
{"formula": "Hf5ZrIn6", "space_group": "Immm", "property": "electric field gradients and quadrupole couplings", "method": {"name": "r²SCAN", "program": "dft", "known_error": "In our tests on 74 crystals, 83 quadrupole couplings of various elements lay typically 10% from the measured ones, and within 25% four times in five, though small ones can be far off."}, "notes": ["The gradients are for atoms at rest. Vzz is the tensor's principal value of largest size. A coupling is the size of eQVzz/h, for the isotope's tabulated quadrupole moment Q (Stone, IAEA, INDC(NDS)-0833, 2021). A site's number counts its element's sites in the structure's order.", "Spin–orbit coupling is left out, which can move the gradients at and beside Hf and In. In our tests it moved some heavy elements' by next to nothing, and Bi's in Bi₂Se₃ by over half."], "caution": "Some of these results are doubtful; see the notes after them.", "values": {"sites": {"Hf1": {"Vzz_1e21_V_per_m2": 15.9, "asymmetry": 0.07, "isotope": "177Hf", "quadrupole_coupling_size_MHz": 1297, "highest_NQR_line_MHz": 278}, "Hf2": {"Vzz_1e21_V_per_m2": 15.0, "asymmetry": 0.03, "isotope": "177Hf", "quadrupole_coupling_size_MHz": 1226, "highest_NQR_line_MHz": 263}, "Hf3": {"Vzz_1e21_V_per_m2": 15.8, "asymmetry": 0.01, "isotope": "177Hf", "quadrupole_coupling_size_MHz": 1290, "highest_NQR_line_MHz": 276}, "Zr": {"Vzz_1e21_V_per_m2": 5.48, "asymmetry": 0.0, "isotope": "91Zr", "quadrupole_coupling_size_MHz": 23.3, "highest_NQR_line_MHz": 6.99}, "In1": {"Vzz_1e21_V_per_m2": -14.2, "asymmetry": 0.02, "Vzz_axis": "along b", "isotope": "115In", "quadrupole_coupling_size_MHz": 264, "highest_NQR_line_MHz": 44.0}, "In2": {"Vzz_1e21_V_per_m2": -14.2, "asymmetry": 0.01, "Vzz_axis": "along b", "isotope": "115In", "quadrupole_coupling_size_MHz": 264, "highest_NQR_line_MHz": 44.0}}}, "structure": {"cell": {"a": 4.393, "b": 8.88, "c": 13.189}, "sites": [["Hf", "2a", 0, 0, 0], ["Hf", "4i", 0, 0, 0.332], ["Hf", "4j", 0.5, 0, 0.1666], ["Zr", "2d", 0.5, 0, 0.5], ["In", "4h", 0, 0.2504, 0.5], ["In", "8l", 0, 0.2498, 0.1669]], "relaxed_in": "r²SCAN", "starting_structure": "a calculated one from the Alexandria database"}, "ground_state": {"method": "r²SCAN", "program": "dft", "energy_above_hull_meV_per_atom": 0, "magnetic_order": "none"}, "notes_on_the_results": {"notes": ["By Löwdin's projections, In1's p orbital along the axis of Vzz holds 0.96 electrons, and the two across it 0.72 each on average; In2's p orbital along the axis of Vzz holds 0.95 electrons, and the two across it 0.72 each on average. These counts move charge from anions to cations, so they compare only between sites with like neighbours, and to about 0.03 electron. In our tests such counts followed large changes of a gradient, but not always those of about 10%.", "At Hf1, Hf2, Hf3 and Zr, a coarser mesh of k-points may change the gradient by up to a quarter, or by 0.04 × 10²¹ V/m² where it is small."]}, "run_times": {"this_property": ["r²SCAN single point with electric field gradients, 2 runs (12 atoms): 10 s (400 k-points) and 35 s (768 k-points) on 16 vCPUs.", "r²SCAN single point (12 atoms, 400 k-points): 11 s on 16 vCPUs (AMD EPYC).", "Together these used 15 vCPU-minutes."]}}